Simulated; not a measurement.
{"material": "amorphous SiO₂/largely crystalline HfO₂ with an oxide layer of 50% Na and 50% Tc, at 10.9×10¹⁴ cations/cm²", "family": "thinner and thicker dipole layers between amorphous silica and largely crystalline hafnia", "design": {"dopant": "Na", "codopant": "Tc", "share": 50, "cations": 12}, "added_cations_1e14_per_cm2": {"Na": 5.44, "Tc": 5.44}, "method": "Learned potentials made this structure. NEP89 quenched the two films, and PET-MAD relaxed them, and then, with every mass set to 25 u, melted the middle of the stack at 5000 K, held it at 3200 K for 4.5 ps, cooled it to 1400 K in 9 ps and then to 100 K, and relaxed it. r²SCAN at 500 eV (PAW, Γ point, dipole correction) then relaxed it for up to 12 steps, towards 0.12 eV/Å. Atoms tagged 0 stayed where the potentials put them, and those tagged 2 moved as one body. The undoped stacks' and crystalline oxides' values were calculated beforehand in the DFT code, with the same PAW files. A threshold shift is the vacuum step of a blank, which is the same stack with a layer of HfO₂, less this stack's. In trials with Tc alone, at eight cations a cell, no chain of bonds joined the silica to the hafnia in 8 of 11 cells. The shift of such a cell is that of two separate faces with the oxide between them, and not of a bonded gate stack. The blank's layer has as many cations as this one. What HSE06 adds to the blank is taken from a blank with eight. No cell was tested for whether bonds still join the silica to the hafnia.", "check_against_measurements": "At this dose the method failed its check. With La, Al and Y, mean shifts from the blank were 0.37 V off, where predicting no shift gives 0.29, though the three came out in the measured order. From the stack with no layer, which wasn't the check's zero, they were 0.20 V off. The measured values were interpolated or scaled from other doses, and the other elements and quantities are unchecked at this one. No measured shift was compared for Na. No measured shift was compared for Tc.", "limits": "There is no silicon channel, gate metal or fixed charge, and the layer was put at the interface by hand. The potentials have no explicit long-range electrostatics. PET-MAD's energies favour large dipoles more than r²SCAN's do, so it probably exaggerates differences between layers. The slab's free faces can set its gap. The melt's height is fixed by an assumed volume for each oxide, which the added thickness mostly repeats.", "note": "This is one small glass. Its step scatters from glass to glass by 0.6 to 1.2 V, depending on the layer, so only the mean of many is a prediction. A state's shares are as the DFT code divides it among the atoms, and another division would give other shares.", "zero_of_the_shifts": "The blank only adds HfO₂ to HfO₂, which should shift nothing, yet its vacuum step lies 0.41 ± 0.05 V from that of the stack with no layer, for an unknown cause. So the zero of these shifts is unsure by about that much, and those from the blank were mostly more negative than the measured ones.", "r2SCAN": {"vacuum_step_hafnia_less_silica_eV": 1.038, "slab_gap_eV": 0.841, "highest_filled_state_shares": {"O": 0.95, "Si": 0.0, "Hf": 0.05, "Na": 0.0, "Tc": 0.0}, "lowest_empty_state_shares": {"O": 0.47, "Si": 0.01, "Hf": 0.0, "Na": 0.01, "Tc": 0.51}, "threshold_shift_V": -2.496, "largest_force_left_eV_per_angstrom": 0.412, "dopants": {"Na": {"effective_coordination_number": 4.66, "oxygen_bond_angstrom": 2.411, "share_of_its_oxygens_on_Si": 0.21, "share_of_its_oxygens_on_Hf": 0.39}, "Tc": {"effective_coordination_number": 3.92, "oxygen_bond_angstrom": 1.725, "share_of_its_oxygens_on_Si": 0.12, "share_of_its_oxygens_on_Hf": 0.24}}, "Si_O_Si_bridges": 46, "oxygens_on_one_Si": 4, "O_O_bonds": 0}, "structure_from_the_learned_potentials": {"cell_angstrom": [10.5, 10.5, 32.0], "elements": "O O O O O O O O O Si O O Si Si O Si Si Si O O O O O O O Si O O O O O Si O O O O O O O O O O Si Si Si O Si O O O Si O O O Si Si O O Si Si Si O Si O Si Si O O Si O Si Si O Hf O O O O O O O Hf Hf O O O Hf Hf O Hf O O O Hf Hf O Hf O O O Hf O O O O O O Hf O O O O Hf O O Hf O Hf Hf O O O O Hf O Hf O O O O O Hf O Hf Hf O Hf Hf O Hf O Hf O O Na O O O O Na Na O O Tc O Tc O Tc Tc O O O Tc O Tc Na O O O O O O Na O O O O Na O O", "tags": "100100010010101110101101110110001101111000110010000000101110111110110000222121121221112121122211111112121211212221111122122112111222221221222122111111111111111111111111111111111111", "positions_angstrom": [[4.436, 2.948, 8.524], [7.977, 2.748, 6.854], [0.426, 9.484, 7.437], [2.76, 8.925, 12.866], [2.584, 2.646, 5.727], [4.185, 0.449, 6.188], [9.515, 9.741, 5.25], [1.501, 5.785, 9.793], [2.039, 4.202, 7.753], [7.746, 1.691, 8.05], [0.092, 9.729, 12.332], [6.371, 1.012, 7.593], [3.293, 1.843, 9.003], [0.568, 9.525, 5.81], [5.878, 4.204, 13.199], [5.082, 4.335, 9.176], [1.49, 6.868, 11.033], [9.56, 9.828, 8.224], [6.404, 10.284, 10.255], [1.297, 8.131, 5.313], [8.579, 6.106, 10.105], [4.035, 0.568, 9.649], [8.597, 4.931, 5.613], [8.522, 8.24, 11.704], [7.555, 2.1, 9.611], [2.406, 2.149, 11.749], [0.085, 3.268, 6.225], [8.256, 3.862, 14.279], [4.965, 7.509, 13.272], [8.351, 9.051, 7.469], [9.152, 0.88, 8.054], [5.559, 10.349, 6.846], [3.805, 2.578, 12.452], [0.058, 6.53, 11.76], [2.138, 6.81, 7.489], [1.526, 8.462, 10.648], [9.668, 9.514, 9.787], [6.258, 1.972, 11.864], [2.408, 2.606, 10.154], [9.245, 4.48, 8.197], [2.243, 1.184, 7.879], [7.773, 6.522, 7.564], [8.926, 6.681, 11.587], [3.93, 7.91, 12.179], [9.147, 3.828, 6.689], [1.614, 5.299, 5.43], [5.253, 3.226, 12.082], [8.038, 7.598, 5.227], [1.598, 0.23, 5.477], [6.657, 4.666, 8.824], [1.607, 3.85, 6.235], [4.051, 5.562, 8.747], [10.165, 6.702, 6.593], [6.602, 9.758, 5.706], [7.143, 1.099, 10.849], [1.216, 6.734, 6.154], [2.167, 0.564, 11.621], [8.006, 5.896, 12.634], [4.985, 9.74, 9.678], [2.69, 1.112, 6.31], [7.236, 4.948, 13.697], [2.9, 6.625, 11.795], [9.288, 9.623, 11.37], [4.424, 8.616, 10.717], [1.644, 9.572, 11.883], [8.066, 5.465, 8.744], [5.049, 4.137, 10.768], [8.434, 0.477, 11.606], [8.619, 6.443, 6.191], [5.19, 9.317, 8.078], [2.451, 5.576, 8.501], [8.099, 9.102, 5.857], [5.551, 3.882, 24.955], [4.082, 7.383, 26.343], [2.786, 2.136, 26.718], [6.971, 3.866, 21.162], [5.228, 9.132, 26.768], [1.552, 7.865, 16.709], [6.921, 5.658, 23.055], [8.081, 3.884, 24.765], [4.209, 2.113, 22.914], [6.668, 5.632, 25.246], [1.417, 2.136, 25.243], [1.68, 2.11, 23.104], [9.464, 5.632, 22.864], [1.684, 5.637, 23.096], [1.419, 9.134, 25.24], [0.441, 5.634, 21.442], [10.48, 2.132, 26.769], [3.084, 0.374, 22.627], [4.52, 7.403, 21.081], [2.787, 9.137, 26.715], [2.785, 5.638, 26.717], [4.082, 0.382, 26.345], [8.338, 3.886, 22.615], [9.466, 9.114, 22.821], [3.105, 3.879, 22.64], [4.213, 9.138, 22.88], [5.912, 9.464, 19.095], [0.441, 5.392, 19.178], [5.662, 9.133, 21.424], [2.832, 7.384, 24.758], [1.703, 7.374, 21.161], [5.226, 5.632, 26.768], [0.624, 2.326, 19.183], [8.036, 5.635, 26.722], [4.48, 0.391, 21.075], [5.69, 2.146, 21.489], [0.301, 3.885, 24.956], [6.923, 9.104, 23.068], [0.302, 7.385, 24.955], [10.48, 9.134, 26.768], [9.332, 7.384, 26.348], [9.709, 7.352, 21.018], [7.003, 7.382, 21.055], [5.652, 5.612, 21.377], [9.758, 0.398, 21.042], [0.436, 9.1, 21.39], [4.08, 3.882, 26.346], [8.082, 0.384, 24.764], [9.457, 2.126, 22.887], [8.038, 2.136, 26.723], [8.083, 7.383, 24.764], [0.432, 2.15, 21.478], [9.742, 3.866, 21.061], [6.669, 2.134, 25.248], [4.21, 5.632, 22.846], [1.726, 3.871, 21.191], [4.5, 3.838, 21.11], [2.831, 0.384, 24.759], [5.554, 0.384, 24.956], [9.334, 0.383, 26.347], [0.303, 0.384, 24.952], [1.417, 5.636, 25.242], [3.102, 7.382, 22.61], [5.228, 2.133, 26.773], [6.67, 9.134, 25.245], [8.355, 0.373, 22.622], [5.556, 7.383, 24.955], [9.332, 3.883, 26.35], [8.037, 9.136, 26.721], [8.321, 7.367, 22.6], [2.829, 3.884, 24.761], [10.479, 5.634, 26.77], [2.997, 1.461, 19.325], [2.601, 10.167, 17.889], [1.671, 9.156, 23.059], [6.74, 5.959, 14.907], [9.967, 2.002, 14.413], [9.533, 0.579, 18.822], [8.21, 7.176, 19.126], [6.941, 2.128, 23.112], [5.017, 0.542, 16.978], [10.074, 3.373, 13.409], [3.68, 3.521, 18.339], [6.087, 0.478, 18.266], [1.189, 2.894, 12.449], [4.918, 4.561, 17.8], [0.208, 3.861, 18.38], [0.104, 10.265, 16.706], [1.123, 3.92, 16.981], [5.194, 8.286, 15.99], [1.181, 9.281, 17.582], [0.364, 9.005, 19.117], [6.689, 7.707, 15.45], [3.361, 7.171, 15.035], [5.645, 5.458, 19.127], [6.997, 0.389, 21.157], [5.718, 1.866, 19.243], [7.674, 0.664, 17.612], [9.249, 3.507, 11.891], [6.105, 3.648, 16.976], [8.01, 2.532, 16.026], [0.226, 4.756, 14.116], [4.225, 5.654, 16.697], [7.65, 7.668, 16.869], [1.747, 0.418, 21.09], [0.2, 3.747, 10.071], [9.092, 3.726, 17.865], [7.414, 8.826, 14.441]]}, "structure_after_r2SCAN": {"cell_angstrom": [10.5, 10.5, 32.0], "elements": "O O O O O O O O O Si O O Si Si O Si Si Si O O O O O O O Si O O O O O Si O O O O O O O O O O Si Si Si O Si O O O Si O O O Si Si O O Si Si Si O Si O Si Si O O Si O Si Si O Hf O O O O O O O Hf Hf O O O Hf Hf O Hf O O O Hf Hf O Hf O O O Hf O O O O O O Hf O O O O Hf O O Hf O Hf Hf O O O O Hf O Hf O O O O O Hf O Hf Hf O Hf Hf O Hf O Hf O O Na O O O O Na Na O O Tc O Tc O Tc Tc O O O Tc O Tc Na O O O O O O Na O O O O Na O O", "tags": "100100010010101110101101110110001101111000110010000000101110111110110000222121121221112121122211111112121211212221111122122112111222221221222122111111111111111111111111111111111111", "positions_angstrom": [[4.441, 2.95, 8.474], [7.977, 2.748, 6.854], [0.426, 9.484, 7.437], [2.773, 8.897, 12.842], [2.584, 2.646, 5.727], [4.185, 0.449, 6.188], [9.515, 9.741, 5.25], [1.5, 5.788, 9.787], [2.039, 4.202, 7.753], [7.746, 1.691, 8.05], [0.115, 9.737, 12.316], [6.371, 1.012, 7.593], [3.31, 1.85, 8.989], [0.568, 9.525, 5.81], [5.867, 4.182, 13.142], [5.079, 4.325, 9.158], [1.484, 6.871, 11.02], [9.56, 9.828, 8.224], [6.427, 10.264, 10.237], [1.297, 8.131, 5.313], [8.6, 6.163, 10.062], [4.073, 0.586, 9.625], [8.597, 4.931, 5.613], [8.533, 8.264, 11.699], [7.537, 2.096, 9.605], [2.342, 2.168, 11.733], [0.085, 3.268, 6.225], [8.198, 3.939, 14.244], [5.053, 7.48, 13.113], [8.351, 9.051, 7.469], [9.152, 0.88, 8.054], [5.559, 10.349, 6.846], [3.742, 2.6, 12.449], [0.055, 6.554, 11.75], [2.138, 6.81, 7.489], [1.543, 8.465, 10.631], [9.682, 9.524, 9.787], [6.188, 1.935, 11.826], [2.431, 2.601, 10.126], [9.245, 4.48, 8.197], [2.243, 1.184, 7.879], [7.773, 6.522, 7.564], [8.924, 6.704, 11.558], [3.928, 7.901, 12.112], [9.147, 3.828, 6.689], [1.614, 5.299, 5.43], [5.198, 3.205, 12.064], [8.038, 7.598, 5.227], [1.598, 0.23, 5.477], [6.657, 4.666, 8.824], [1.607, 3.85, 6.235], [4.051, 5.562, 8.747], [10.165, 6.702, 6.593], [6.602, 9.758, 5.706], [7.131, 1.095, 10.844], [1.216, 6.734, 6.154], [2.214, 0.556, 11.605], [7.973, 5.892, 12.542], [5.0, 9.752, 9.664], [2.69, 1.112, 6.31], [7.151, 5.038, 13.656], [2.902, 6.624, 11.77], [9.296, 9.646, 11.371], [4.413, 8.619, 10.675], [1.662, 9.582, 11.861], [8.066, 5.465, 8.744], [5.014, 4.104, 10.738], [8.433, 0.494, 11.597], [8.619, 6.443, 6.191], [5.19, 9.317, 8.078], [2.451, 5.576, 8.501], [8.099, 9.102, 5.857], [4.49, 3.566, 24.343], [3.02, 7.067, 25.73], [1.725, 1.82, 26.105], [5.894, 3.549, 20.535], [4.167, 8.816, 26.156], [0.648, 8.34, 16.042], [5.856, 5.344, 22.424], [7.02, 3.568, 24.153], [3.158, 1.827, 22.289], [5.607, 5.316, 24.634], [0.356, 1.819, 24.63], [0.638, 1.824, 22.501], [8.397, 5.303, 22.223], [0.642, 5.308, 22.468], [0.357, 8.818, 24.628], [-0.62, 5.368, 20.838], [9.418, 1.816, 26.157], [2.039, 0.069, 22.027], [3.456, 7.086, 20.443], [1.726, 8.821, 26.103], [1.724, 5.322, 26.104], [3.02, 0.066, 25.733], [7.244, 3.575, 22.003], [8.4, 8.804, 22.282], [2.03, 3.574, 22.014], [3.166, 8.816, 22.252], [4.646, 9.287, 18.372], [-1.0, 5.18, 18.658], [4.582, 8.825, 20.782], [1.77, 7.068, 24.146], [0.645, 7.062, 20.554], [4.165, 5.316, 26.156], [-0.749, 1.942, 18.729], [6.975, 5.319, 26.109], [3.424, 0.084, 20.495], [4.614, 1.825, 20.852], [-0.76, 3.569, 24.344], [5.855, 8.807, 22.426], [-0.759, 7.069, 24.343], [9.419, 8.818, 26.156], [8.271, 7.068, 25.736], [8.663, 7.095, 20.466], [5.956, 7.081, 20.415], [4.589, 5.303, 20.743], [8.68, 0.047, 20.512], [-0.632, 8.807, 20.854], [3.019, 3.566, 25.734], [7.02, 0.068, 24.151], [8.374, 1.838, 22.284], [6.977, 1.82, 26.11], [7.022, 7.067, 24.151], [-0.645, 1.785, 20.917], [8.653, 3.542, 20.373], [5.608, 1.818, 24.636], [3.166, 5.31, 22.21], [0.65, 3.534, 20.523], [3.397, 3.524, 20.432], [1.77, 0.068, 24.147], [4.492, 0.068, 24.344], [8.273, 0.066, 25.734], [-0.758, 0.068, 24.34], [0.356, 5.32, 24.63], [2.056, 7.066, 21.994], [4.167, 1.817, 26.16], [5.608, 8.818, 24.633], [7.257, 0.053, 22.022], [4.494, 7.067, 24.342], [8.27, 3.567, 25.737], [6.976, 8.82, 26.108], [7.246, 7.071, 22.002], [1.768, 3.568, 24.149], [9.418, 5.318, 26.158], [1.851, 1.968, 18.879], [1.355, 10.489, 17.65], [0.636, 8.83, 22.465], [6.604, 6.091, 14.747], [9.908, 1.897, 14.149], [7.964, 0.206, 18.433], [7.431, 6.84, 18.576], [5.869, 1.805, 22.477], [3.639, 0.392, 16.254], [9.887, 3.394, 13.374], [2.649, 3.547, 17.376], [4.759, 0.28, 17.504], [1.054, 2.882, 12.274], [4.014, 4.481, 16.993], [-1.398, 3.525, 18.173], [-1.144, 10.492, 16.408], [-0.686, 3.506, 16.645], [4.677, 8.432, 15.522], [0.063, 9.522, 17.138], [-0.706, 8.788, 18.53], [6.189, 7.94, 14.954], [2.57, 7.581, 14.972], [4.701, 5.194, 18.438], [5.957, 0.082, 20.478], [4.48, 1.62, 18.57], [6.35, 0.472, 16.848], [9.176, 3.57, 11.794], [5.171, 3.513, 16.184], [7.206, 2.35, 15.688], [0.314, 4.634, 14.052], [3.514, 5.733, 15.941], [7.098, 7.95, 16.406], [0.667, 0.12, 20.539], [0.225, 3.718, 10.123], [7.444, 3.352, 17.831], [6.907, 9.161, 14.059]]}, "run_times": ["melt and quench of 2 cells with the learned potential PET-MAD, 64 runs (180 atoms): 3,535 to 6,091 s each on 4 vCPUs (AMD EPYC).", "r²SCAN relaxation, 128 runs (180 atoms): 208 to 1,401 s each on 16 vCPUs (AMD EPYC, Intel Xeon).", "HSE06 single point (180 atoms): 2,008 s on 16 vCPUs (AMD EPYC)."]}